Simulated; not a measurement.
{"material": "amorphous SiO₂/largely crystalline HfO₂ with an oxide layer of 50% Al and 50% Ga", "family": "dipole layers between amorphous silica and largely crystalline hafnia", "design": {"dopant": "Ga", "codopant": "Al", "share": 50}, "added_cations_1e14_per_cm2": {"Al": 3.63, "Ga": 3.63}, "method": "Learned potentials made this structure. NEP89 quenched the two films, and PET-MAD relaxed them, and then, with every mass set to 25 u, melted the middle of the stack at 5000 K, held it at 3200 K for 4.5 ps, cooled it to 1400 K in 9 ps and then to 100 K, and relaxed it. r²SCAN at 500 eV (PAW, Γ point, dipole correction) then relaxed it for up to 12 steps, towards 0.12 eV/Å. Atoms tagged 0 stayed where the potentials put them, and those tagged 2 moved as one body. The undoped stacks' and crystalline oxides' values were calculated beforehand in the DFT code, with the same PAW files. A threshold shift is the vacuum step of a blank, which is the same stack with a layer of HfO₂, less this stack's.", "check_against_measurements": "This method missed its check: for six elements, differences between mean shifts were 0.32 V off, where 0.25 was allowed and predicting no change gives 0.44. That supports a large change's direction, and not its size. The other quantities are unchecked. Measured with Al alone, in other stacks: +40 mV for each 10¹⁴/cm² (Suarez-Segovia et al., IEEE Electron Device Letters), and +0.12 V for 0.56 nm of its oxide (Zheng et al., IEEE Transactions on Electron Devices, 2022). No measured shift was compared for Ga.", "limits": "There is no silicon channel, gate metal or fixed charge, and the layer was put at the interface by hand. The potentials have no explicit long-range electrostatics. PET-MAD's energies favour large dipoles more than r²SCAN's do, so it probably exaggerates differences between layers. The slab's free faces can set its gap. The melt's height is fixed by an assumed volume for each oxide, which the added thickness mostly repeats.", "note": "This is one small glass. Its step scatters from glass to glass by 0.6 to 1.2 V, depending on the layer, so only the mean of many is a prediction. A state's shares are as the DFT code divides it among the atoms, and another division would give other shares.", "zero_of_the_shifts": "The blank only adds HfO₂ to HfO₂, which should shift nothing, yet its vacuum step lies 0.26 ± 0.05 V from that of the stack with no layer, for an unknown cause. So the zero of these shifts is unsure by about that much, and those from the blank were mostly more negative than the measured ones.", "threshold_shift_of_all_cells_V": {"mean": 0.173, "standard_error": 0.076, "cells": 128, "mean_from_the_stack_with_no_layer": 0.437}, "r2SCAN": {"vacuum_step_hafnia_less_silica_eV": -1.258, "slab_gap_eV": 3.814, "highest_filled_state_shares": {"O": 0.95, "Si": 0.0, "Hf": 0.02, "Ga": 0.02, "Al": 0.01}, "lowest_empty_state_shares": {"O": 0.52, "Si": 0.01, "Hf": 0.28, "Ga": 0.18, "Al": 0.01}, "threshold_shift_V": -0.604, "largest_force_left_eV_per_angstrom": 0.093, "dopants": {"Al": {"effective_coordination_number": 4.33, "oxygen_bond_angstrom": 1.804, "share_of_its_oxygens_on_Si": 0.13, "share_of_its_oxygens_on_Hf": 0.8}, "Ga": {"effective_coordination_number": 3.86, "oxygen_bond_angstrom": 1.864, "share_of_its_oxygens_on_Si": 0.07, "share_of_its_oxygens_on_Hf": 0.8}}, "Si_O_Si_bridges": 46, "oxygens_on_one_Si": 4, "O_O_bonds": 0}, "structure_from_the_learned_potentials": {"cell_angstrom": [10.5, 10.5, 29.0], "elements": "O O O O Si O Si O O O O O Si O O Si Si Si O Si Si O O O Si O Si O O Si O O O Si O O O O O Si Si O O Si O O O O O Si Si O O O O O O Si Si O Si O O O Si Si O O Si O O Si O Hf Hf O O O O O O O O O O O O Hf O O Hf Hf O O O Hf Hf O O Hf O Hf Hf O Hf Hf Hf Hf O O Hf O Hf O O O O O O O O O O Hf O O O O Hf Hf Hf Hf O O O O Hf O Hf O O Hf O O Ga Al Al O O O Ga O O Al O O O O O Ga O Ga O Al", "tags": "01001111001000010100011011110001001000001110110010001011111100011010110121211222221112211222122211121112112111222212111121112122211212222221211111111111111111111111", "positions_angstrom": [[7.958, 3.794, 7.857], [6.045, 8.445, 10.26], [5.118, 6.359, 5.557], [9.864, 5.05, 6.306], [2.873, 9.763, 9.707], [0.778, 2.88, 9.97], [3.399, 4.605, 11.132], [6.222, 10.058, 12.251], [9.252, 0.925, 8.008], [0.346, 1.408, 5.875], [4.858, 4.231, 11.84], [6.62, 9.999, 7.87], [1.799, 3.466, 8.819], [5.679, 4.941, 7.645], [5.818, 0.955, 5.698], [0.121, 7.638, 12.376], [1.825, 1.175, 6.552], [5.926, 8.493, 11.892], [1.164, 7.209, 6.763], [4.845, 2.131, 6.248], [5.746, 4.946, 6.013], [6.425, 3.722, 9.91], [6.676, 2.21, 11.977], [1.703, 10.051, 6.558], [0.928, 1.364, 10.608], [2.787, 8.917, 11.055], [8.046, 6.323, 11.955], [7.41, 4.832, 12.142], [5.318, 7.782, 7.886], [0.31, 5.913, 7.337], [3.46, 8.271, 6.212], [2.516, 4.066, 12.401], [8.858, 8.914, 9.037], [5.643, 9.071, 8.82], [10.173, 8.996, 13.131], [2.117, 8.838, 8.637], [7.311, 4.863, 5.548], [4.976, 3.59, 5.496], [1.847, 2.175, 7.84], [2.095, 8.552, 7.038], [9.386, 7.489, 9.621], [10.475, 3.54, 13.802], [7.66, 0.513, 10.191], [9.296, 1.217, 6.378], [9.492, 6.483, 12.704], [3.133, 3.902, 9.691], [4.357, 10.012, 9.137], [9.771, 6.56, 8.363], [8.248, 6.611, 10.372], [6.4, 3.652, 8.329], [5.002, 7.804, 6.286], [8.697, 2.614, 5.802], [0.047, 7.777, 10.736], [8.28, 0.032, 5.829], [10.24, 0.331, 10.258], [8.618, 0.574, 12.638], [3.264, 6.207, 10.987], [8.964, 0.03, 9.329], [7.278, 0.716, 11.766], [1.693, 7.329, 12.748], [6.719, 10.214, 6.233], [3.318, 1.574, 5.975], [5.481, 2.404, 7.758], [1.096, 1.47, 12.173], [9.356, 10.221, 13.793], [8.514, 4.124, 6.36], [2.274, 0.714, 9.967], [6.064, 8.851, 5.608], [6.4, 3.726, 11.51], [7.059, 7.498, 12.499], [1.253, 4.799, 8.07], [3.058, 7.57, 11.87], [6.308, 2.471, 21.68], [3.528, 9.563, 16.581], [7.773, 2.469, 23.073], [2.67, 9.618, 18.639], [10.334, 4.088, 19.918], [1.055, 5.972, 21.683], [1.055, 9.476, 21.68], [1.058, 2.475, 21.69], [9.031, 9.485, 21.482], [3.819, 7.725, 23.439], [6.925, 0.827, 16.689], [5.446, 3.113, 14.319], [7.684, 0.614, 19.419], [6.625, 4.217, 23.502], [3.782, 9.486, 21.483], [6.418, 4.876, 18.421], [9.713, 2.224, 17.777], [3.817, 4.223, 23.45], [5.195, 7.72, 21.973], [7.777, 5.968, 23.072], [4.728, 5.983, 17.775], [1.38, 7.724, 23.492], [9.033, 2.472, 21.491], [5.189, 0.722, 21.972], [3.975, 2.642, 19.154], [10.353, 10.098, 17.612], [10.018, 7.724, 19.741], [10.439, 0.725, 21.975], [2.204, 0.55, 16.456], [9.158, 9.518, 19.205], [9.054, 0.785, 16.425], [6.63, 7.72, 23.498], [3.52, 6.022, 19.306], [6.318, 2.717, 15.99], [7.778, 9.473, 23.069], [1.076, 3.935, 18.349], [8.316, 2.768, 15.653], [2.027, 2.033, 18.749], [2.527, 5.972, 23.069], [6.304, 9.471, 21.683], [2.526, 2.473, 23.077], [9.065, 4.224, 23.446], [10.287, 0.683, 19.883], [1.373, 0.722, 23.501], [6.152, 7.39, 15.598], [6.138, 2.577, 18.305], [6.422, 4.671, 16.415], [0.5, 5.873, 15.248], [9.064, 0.721, 23.447], [8.027, 9.264, 17.594], [2.008, 5.806, 17.878], [9.187, 5.876, 19.286], [6.622, 0.722, 23.498], [9.895, 5.029, 17.603], [3.815, 0.725, 23.446], [1.377, 4.226, 23.504], [10.442, 7.724, 21.97], [8.745, 2.35, 19.479], [6.639, 9.184, 16.059], [10.441, 4.221, 21.978], [5.003, 4.418, 19.82], [9.032, 5.974, 21.486], [9.069, 7.726, 23.439], [3.785, 5.969, 21.486], [2.526, 9.476, 23.067], [3.782, 2.477, 21.491], [5.189, 4.218, 21.977], [10.196, 0.671, 14.804], [6.306, 5.968, 21.687], [10.046, 4.171, 15.543], [4.84, 0.743, 19.763], [7.895, 4.162, 19.568], [2.053, 6.264, 16.001], [4.153, 9.471, 19.567], [1.375, 2.826, 13.162], [4.524, 7.906, 12.52], [5.224, 9.669, 17.928], [2.677, 2.51, 14.359], [5.109, 6.013, 15.931], [1.203, 3.337, 16.391], [3.625, 5.346, 15.055], [6.214, 0.694, 18.407], [2.932, 7.822, 16.067], [7.481, 6.514, 18.636], [4.533, 7.758, 19.88], [4.954, 9.993, 15.34], [3.999, 2.666, 17.038], [3.872, 3.868, 13.91], [2.649, 4.191, 19.612], [1.34, 0.394, 18.322], [8.196, 9.752, 14.877], [2.562, 2.216, 16.081]]}, "structure_after_r2SCAN": {"cell_angstrom": [10.5, 10.5, 29.0], "elements": "O O O O Si O Si O O O O O Si O O Si Si Si O Si Si O O O Si O Si O O Si O O O Si O O O O O Si Si O O Si O O O O O Si Si O O O O O O Si Si O Si O O O Si Si O O Si O O Si O Hf Hf O O O O O O O O O O O O Hf O O Hf Hf O O O Hf Hf O O Hf O Hf Hf O Hf Hf Hf Hf O O Hf O Hf O O O O O O O O O O Hf O O O O Hf Hf Hf Hf O O O O Hf O Hf O O Hf O O Ga Al Al O O O Ga O O Al O O O O O Ga O Ga O Al", "tags": "01001111001000010100011011110001001000001110110010001011111100011010110121211222221112211222122211121112112111222212111121112122211212222221211111111111111111111111", "positions_angstrom": [[7.958, 3.794, 7.857], [6.047, 8.437, 10.254], [5.118, 6.359, 5.557], [9.864, 5.05, 6.306], [2.874, 9.762, 9.711], [0.768, 2.876, 9.957], [3.402, 4.588, 11.151], [6.197, 10.056, 12.238], [9.252, 0.925, 8.008], [0.346, 1.408, 5.875], [4.867, 4.222, 11.824], [6.62, 9.999, 7.87], [1.799, 3.466, 8.819], [5.679, 4.941, 7.645], [5.818, 0.955, 5.698], [0.117, 7.621, 12.386], [1.825, 1.175, 6.552], [5.926, 8.485, 11.885], [1.164, 7.209, 6.763], [4.845, 2.131, 6.248], [5.746, 4.946, 6.013], [6.438, 3.701, 9.908], [6.689, 2.203, 11.983], [1.703, 10.051, 6.558], [0.93, 1.37, 10.613], [2.799, 8.904, 11.05], [8.048, 6.317, 11.95], [7.405, 4.83, 12.136], [5.318, 7.782, 7.886], [0.31, 5.913, 7.337], [3.46, 8.271, 6.212], [2.527, 4.056, 12.43], [8.858, 8.914, 9.037], [5.643, 9.071, 8.82], [10.154, 8.958, 13.169], [2.117, 8.838, 8.637], [7.311, 4.863, 5.548], [4.976, 3.59, 5.496], [1.847, 2.175, 7.84], [2.095, 8.552, 7.038], [9.384, 7.488, 9.623], [10.488, 3.543, 13.864], [7.67, 0.506, 10.202], [9.296, 1.217, 6.378], [9.495, 6.456, 12.701], [3.124, 3.889, 9.708], [4.357, 10.012, 9.137], [9.771, 6.56, 8.363], [8.247, 6.607, 10.369], [6.4, 3.652, 8.329], [5.002, 7.804, 6.286], [8.697, 2.614, 5.802], [0.039, 7.774, 10.746], [8.28, 0.032, 5.829], [10.254, 0.327, 10.255], [8.594, 0.524, 12.665], [3.251, 6.189, 10.994], [8.97, 0.03, 9.333], [7.272, 0.703, 11.772], [1.694, 7.33, 12.749], [6.719, 10.214, 6.233], [3.318, 1.574, 5.975], [5.481, 2.404, 7.758], [1.084, 1.497, 12.179], [9.331, 10.182, 13.829], [8.514, 4.124, 6.36], [2.282, 0.714, 9.987], [6.064, 8.851, 5.608], [6.403, 3.715, 11.506], [7.073, 7.504, 12.492], [1.253, 4.799, 8.07], [3.059, 7.557, 11.868], [6.335, 2.488, 21.729], [3.516, 9.596, 16.636], [7.8, 2.486, 23.122], [2.669, 9.661, 18.705], [10.368, 4.099, 19.96], [1.082, 5.988, 21.732], [1.082, 9.493, 21.729], [1.085, 2.491, 21.739], [9.058, 9.501, 21.531], [3.846, 7.742, 23.488], [6.944, 0.83, 16.739], [5.431, 3.103, 14.345], [7.714, 0.647, 19.46], [6.652, 4.234, 23.551], [3.809, 9.502, 21.532], [6.441, 4.85, 18.453], [9.733, 2.244, 17.797], [3.844, 4.24, 23.499], [5.222, 7.736, 22.022], [7.804, 5.985, 23.121], [4.752, 5.957, 17.816], [1.407, 7.741, 23.541], [9.06, 2.489, 21.54], [5.216, 0.738, 22.021], [3.986, 2.654, 19.203], [10.333, 10.127, 17.656], [10.018, 7.736, 19.792], [10.466, 0.741, 22.024], [2.175, 0.568, 16.502], [9.158, 9.522, 19.243], [9.061, 0.811, 16.443], [6.657, 7.736, 23.547], [3.56, 6.035, 19.355], [6.318, 2.708, 16.012], [7.805, 9.49, 23.118], [1.111, 3.974, 18.393], [8.325, 2.752, 15.679], [2.05, 2.058, 18.788], [2.554, 5.988, 23.118], [6.332, 9.488, 21.732], [2.553, 2.49, 23.126], [9.092, 4.24, 23.495], [10.329, 0.701, 19.921], [1.4, 0.738, 23.55], [6.171, 7.379, 15.642], [6.131, 2.585, 18.327], [6.443, 4.657, 16.438], [0.525, 5.895, 15.287], [9.091, 0.738, 23.496], [7.999, 9.226, 17.682], [2.034, 5.841, 17.934], [9.193, 5.885, 19.332], [6.649, 0.738, 23.547], [9.92, 5.058, 17.648], [3.842, 0.741, 23.495], [1.404, 4.242, 23.553], [10.469, 7.741, 22.019], [8.81, 2.357, 19.523], [6.632, 9.175, 16.132], [10.468, 4.238, 22.027], [5.036, 4.432, 19.869], [9.059, 5.991, 21.535], [9.096, 7.742, 23.488], [3.812, 5.986, 21.535], [2.553, 9.493, 23.116], [3.809, 2.493, 21.54], [5.216, 4.235, 22.026], [10.189, 0.639, 14.818], [6.333, 5.984, 21.736], [10.06, 4.203, 15.595], [4.869, 0.759, 19.816], [7.924, 4.149, 19.597], [2.07, 6.289, 16.059], [4.163, 9.494, 19.614], [1.372, 2.823, 13.2], [4.531, 7.884, 12.509], [5.223, 9.7, 17.977], [2.66, 2.506, 14.403], [5.121, 6.008, 15.979], [1.218, 3.362, 16.438], [3.628, 5.341, 15.113], [6.238, 0.714, 18.456], [2.981, 7.831, 16.133], [7.485, 6.497, 18.688], [4.554, 7.783, 19.916], [4.953, 10.01, 15.409], [4.003, 2.661, 17.068], [3.853, 3.863, 13.966], [2.679, 4.209, 19.66], [1.324, 0.424, 18.384], [8.181, 9.734, 14.925], [2.558, 2.226, 16.129]]}, "run_times": ["melt and quench of 2 cells with the learned potential PET-MAD, 64 runs (164 atoms): 2,013 to 5,082 s each on 4 vCPUs (AMD EPYC, Intel Xeon).", "r²SCAN relaxation, 128 runs (164 atoms): 107 to 628 s each on 16 vCPUs (AMD EPYC, Intel Xeon).", "HSE06 single point, 4 runs (164 atoms): 346 to 918 s each on 16 vCPUs (AMD EPYC, Intel Xeon)."]}